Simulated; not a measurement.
{"material": "BaTiO₃/SrSnO₃ on SrSnO₃(001)", "family": "junctions of perovskite oxides", "design": {"substrate": "SrSnO3", "face": "001", "first": "BaTiO3", "second": "SrSnO3"}, "junction": "BaTiO₃/SrSnO₃ on SrSnO₃(001)", "structure": "perovskite", "substrate": "SrSnO₃", "face": "(001)", "method": {"program": "dft", "version": "0.2.0 for most permittivities and relaxations of superlattices", "settings": "PAW at 520 eV. Each layer is relaxed in r²SCAN as a strained bulk crystal. Its band edges are those of a dielectric-dependent hybrid, which is PBE0 with its share of exact exchange set once to the inverse of the layer's electronic permittivity in r²SCAN. r²SCAN adds the shifts from a finer k-mesh and from spin–orbit coupling. The potentials at the atoms of an r²SCAN superlattice line up the two layers, whose middles are held while the interfaces relax, and the barriers are the mean of its two interfaces'."}, "check_against_measurements": {"summary": "The barrier for holes was compared with five measured junctions (Schafranek et al., 2011; Treske et al., 2015; Baniecki et al., 2017; Kim et al., 2019; Hoffmann et al., 2026), which are too few for a verdict. Two of the five are photoemission values that their authors think 0.3 and 0.4 eV too small, and two more junctions were left out since laboratories disagree. Its mean error was 0.58 eV in a value, more than the measured values' mean size of 0.34 eV, and 0.43 eV in a change between two junctions, which beats predicting no change (0.73 eV) only through one of the five. Two barriers calculated as 1.1 eV were measured as 0.16 and 0.30 eV, and one calculated as −0.54 eV as 0.15 eV. HSE06, which hadn't been chosen beforehand, did better on the same five, with 0.37 eV in a value and 0.16 eV in a change. The barrier for electrons did worse than predicting no change, with a mean error of 1.2 eV on six junctions, whose values were derived from valence offsets and gaps, or from tunnelling fits that their authors call underestimates (Kim et al., 2017 and 2019; Cho et al., 2021). Alloys and the gaps are unchecked.", "properties": {"barrier for holes": {"bar": "missed, with too few cases, an error in a change of 0.43 eV, against a bar of 0.35 and 0.73 for predicting no change, and an error in a value of 0.58 eV, against a bar of 0.17", "least_change_taken_as_resolved": "0.75 eV"}}, "failed": {"barrier for electrons": "an error in a change of 0.83 eV, against a bar of 0.13 and 0.27 for predicting no change"}}, "warnings": "An alloy is one small ordered cell, the interfaces are undoped, and the atoms don't vibrate. Whether a layer could be grown, or would relax its strain, separate or take another structure, is untested. Each bulk layer keeps a centre of inversion, so a ferroelectric is calculated unpolarised. The superlattice's free planes can polarise. In five junctions with a titanate, barring their moves in the plane changed the r²SCAN line-up by up to 0.05 eV. Relaxed in the DFT code's r²SCAN, eleven alloys' lattice constants lay from 0.1% below to 0.8% above the interpolated ones, so an alloy's strains can be out by that much. Two B cations in equal amounts are in rock-salt order, whose gap may be far from a random alloy's. The layers share an AO plane at one interface and a BO₂ plane at the other, and the barriers are the mean of the two. Those planes leave no charge even where the cations' valences differ, so any electron gas is left out.", "definitions": "The barrier for electrons is the second layer's conduction edge less the first's, and that for holes is the first's valence edge less the second's. Of the four methods, the last is the result, and the only one that the check against measurements speaks of. The substrate only sets the lattice in the plane. Strain is positive under tension, against a lattice that in an alloy is interpolated linearly between calculated ones.", "barriers_from_the_first_layer_into_the_second_eV": {"r²SCAN": {"electrons": 0.185, "holes": 0.359}, "HSE06": {"electrons": -0.057, "holes": 0.463}, "dielectric-dependent hybrid": {"electrons": 0.187, "holes": 0.97}, "that hybrid with spin–orbit coupling": {"electrons": 0.195, "holes": 0.975}}, "calculated_alignment": "straddling (type I)", "layers": [{"material": "BaTiO₃", "is_an_ordered_model_of_an_alloy": false, "strains_along_the_cell_vectors_in_the_plane_percent": [1.31, 1.31], "principal_strains_in_the_plane_percent": [1.31, 1.31], "strain_along_the_growth_percent": -0.91, "mean_bonds_A": {"Ti–O": 2.009}, "mean_B_O_B_angles_degrees": {"in the plane": 180.0, "across the plane": 180.0}, "electronic_permittivity_r2scan": 6.07, "share_of_exact_exchange": 0.165, "orbitals_of_the_edges_r2scan": {"valence": {"O 2p": 0.999}, "conduction": {"Ti 3d": 1.0}}, "gap_eV": {"r²SCAN": 2.086, "HSE06": 3.137, "dielectric-dependent hybrid": 3.119, "that hybrid with spin–orbit coupling": 3.111}, "structure_before_relaxing_A": {"symbols": ["O", "O", "O", "O", "O", "O", "O", "O", "O", "O", "O", "O", "Ti", "Ti", "Ti", "Ti", "Ba", "Ba", "Ba", "Ba"], "cell": [[5.723, 0.0, 0.0], [0.0, 5.723, 0.0], [0.0, 0.0, 7.925867]], "positions": [[1.287675, 1.573825, -0.198169], [4.149175, 1.287675, 0.198169], [1.573825, 4.435325, -0.198169], [4.435325, 4.149175, 0.198169], [0.286118, 0.0, 1.981467], [2.575382, 2.8615, 1.981467], [1.287675, 1.573825, 4.161102], [4.149175, 1.287675, 3.764764], [1.573825, 4.435325, 4.161102], [4.435325, 4.149175, 3.764764], [-0.286118, 0.0, 5.9444], [3.147618, 2.8615, 5.9444], [0.0, 0.0, 0.0], [2.8615, 2.8615, 0.0], [0.0, 0.0, 3.962933], [2.8615, 2.8615, 3.962933], [2.8615, 0.0, 1.981467], [0.0, 2.8615, 1.981467], [2.8615, 0.0, 5.9444], [0.0, 2.8615, 5.9444]]}, "structure_after_relaxing_A": {"symbols": ["O", "O", "O", "O", "O", "O", "O", "O", "O", "O", "O", "O", "Ti", "Ti", "Ti", "Ti", "Ba", "Ba", "Ba", "Ba"], "cell": [[5.723, 0.0, 0.0], [0.0, 5.723, 0.0], [0.0, 0.0, 7.915232]], "positions": [[1.430708, 1.430762, 7.915087], [4.292208, 1.430738, 0.000145], [1.430792, 4.292262, 7.915087], [4.292292, 4.292238, 0.000145], [0.000214, -1.4e-05, 1.978808], [2.861286, 2.861486, 1.978808], [1.430708, 1.430762, 3.95776], [4.292208, 1.430738, 3.957471], [1.430792, 4.292262, 3.95776], [4.292292, 4.292238, 3.957471], [5.722786, 1.4e-05, 5.936424], [2.861714, 2.861514, 5.936424], [0.0, 0.0, 0.0], [2.8615, 2.8615, 0.0], [0.0, 0.0, 3.957616], [2.8615, 2.8615, 3.957616], [2.861493, -2e-06, 1.978808], [7e-06, 2.861498, 1.978808], [2.861507, 2e-06, 5.936424], [-7e-06, 2.861502, 5.936424]]}}, {"material": "SrSnO₃", "is_an_ordered_model_of_an_alloy": false, "strains_along_the_cell_vectors_in_the_plane_percent": [0.0, 0.0], "principal_strains_in_the_plane_percent": [0.0, 0.0], "strain_along_the_growth_percent": -0.06, "mean_bonds_A": {"Sn–O": 2.06}, "mean_B_O_B_angles_degrees": {"in the plane": 158.3, "across the plane": 158.1}, "electronic_permittivity_r2scan": 3.98, "share_of_exact_exchange": 0.251, "orbitals_of_the_edges_r2scan": {"valence": {"O 2p": 0.992, "Sr 4p": 0.006}, "conduction": {"O 2s": 0.236, "O 2p": 0.208, "Sn 5s": 0.456, "Sr 4s": 0.007, "Sr 5s": 0.092}}, "gap_eV": {"r²SCAN": 2.631, "HSE06": 3.542, "dielectric-dependent hybrid": 4.276, "that hybrid with spin–orbit coupling": 4.281}, "structure_before_relaxing_A": {"symbols": ["O", "O", "O", "O", "O", "O", "O", "O", "O", "O", "O", "O", "Sn", "Sn", "Sn", "Sn", "Sr", "Sr", "Sr", "Sr"], "cell": [[5.723, 0.0, 0.0], [0.0, 5.723, 0.0], [0.0, 0.0, 8.094]], "positions": [[1.287675, 1.573825, -0.202339], [4.149175, 1.287675, 0.202339], [1.573825, 4.435325, -0.202339], [4.435325, 4.149175, 0.202339], [0.286166, 0.0, 2.0235], [2.575334, 2.8615, 2.0235], [1.287675, 1.573825, 4.249339], [4.149175, 1.287675, 3.844661], [1.573825, 4.435325, 4.249339], [4.435325, 4.149175, 3.844661], [-0.286166, 0.0, 6.0705], [3.147666, 2.8615, 6.0705], [0.0, 0.0, 0.0], [2.8615, 2.8615, 0.0], [0.0, 0.0, 4.047], [2.8615, 2.8615, 4.047], [2.8615, 0.0, 2.0235], [0.0, 2.8615, 2.0235], [2.8615, 0.0, 6.0705], [0.0, 2.8615, 6.0705]]}, "structure_after_relaxing_A": {"symbols": ["O", "O", "O", "O", "O", "O", "O", "O", "O", "O", "O", "O", "Sn", "Sn", "Sn", "Sn", "Sr", "Sr", "Sr", "Sr"], "cell": [[5.723, 0.0, 0.0], [0.0, 5.723, 0.0], [0.0, 0.0, 8.089537]], "positions": [[1.243903, 1.615774, 7.803698], [4.105403, 1.245726, 0.285839], [1.617597, 4.477274, 7.803698], [4.479097, 4.107226, 0.285839], [0.38416, 0.076092, 2.022384], [2.47734, 2.937592, 2.022384], [1.243903, 1.615774, 4.330608], [4.105403, 1.245726, 3.758929], [1.617597, 4.477274, 4.330608], [4.479097, 4.107226, 3.758929], [5.33884, -0.076092, 6.067153], [3.24566, 2.785408, 6.067153], [0.0, 0.0, -0.0], [2.8615, 2.8615, -0.0], [-0.0, 0.0, 4.044769], [2.8615, 2.8615, 4.044769], [2.892675, -0.151391, 2.022384], [-0.031175, 2.710109, 2.022384], [2.830325, 0.151391, 6.067153], [0.031175, 3.012891, 6.067153]]}}], "superlattice": {"thicknesses_A": {"BaTiO₃": 21.8, "SrSnO₃": 26.3}, "atoms_held": [1, 3, 6, 8, 11, 14, 17, 20, 23, 26, 29, 31, 34, 36, 39, 42, 45, 48, 51, 53, 56, 59, 63, 66, 70, 73, 76, 79, 82, 85, 89, 92, 95, 98, 102, 105, 108, 111, 115, 118], "structure_before_relaxing_A": {"symbols": ["O", "O", "O", "O", "O", "O", "O", "O", "O", "O", "O", "O", "O", "O", "O", "O", "O", "O", "O", "O", "O", "O", "O", "O", "O", "O", "O", "O", "O", "O", "O", "O", "O", "Ti", "Ti", "Ti", "Ti", "Ti", "Ti", "Ti", "Ti", "Ti", "Ti", "Ti", "Ba", "Ba", "Ba", "Ba", "Ba", "Ba", "Ba", "Ba", "Ba", "Ba", "Ba", "O", "O", "O", "O", "O", "O", "O", "O", "O", "O", "O", "O", "O", "O", "O", "O", "O", "O", "O", "O", "O", "O", "O", "O", "O", "O", "O", "O", "O", "O", "O", "O", "O", "O", "O", "O", "O", "O", "O", "Sn", "Sn", "Sn", "Sn", "Sn", "Sn", "Sn", "Sn", "Sn", "Sn", "Sn", "Sn", "Sn", "Sr", "Sr", "Sr", "Sr", "Sr", "Sr", "Sr", "Sr", "Sr", "Sr", "Sr", "Sr", "Sr"], "cell": [[5.723, 0.0, 0.0], [0.0, 5.723, 0.0], [0.0, 0.0, 48.057883]], "positions": [[1.430708, 1.430762, 48.057738], [1.430708, 1.430762, 7.915087], [1.430708, 1.430762, 15.830319], [4.292208, 1.430738, 7.915377], [4.292208, 1.430738, 15.830609], [1.430792, 4.292262, 48.057738], [1.430792, 4.292262, 7.915087], [1.430792, 4.292262, 15.830319], [4.292292, 4.292238, 7.915377], [4.292292, 4.292238, 15.830609], [0.000214, 5.722986, 1.978808], [0.000214, 5.722986, 9.89404], [0.000214, 5.722986, 17.809272], [2.861286, 2.861486, 1.978808], [2.861286, 2.861486, 9.89404], [2.861286, 2.861486, 17.809272], [1.430708, 1.430762, 3.95776], [1.430708, 1.430762, 11.872992], [1.430708, 1.430762, 19.788224], [4.292208, 1.430738, 3.957471], [4.292208, 1.430738, 11.872703], [4.292208, 1.430738, 19.787935], [1.430792, 4.292262, 3.95776], [1.430792, 4.292262, 11.872992], [1.430792, 4.292262, 19.788224], [4.292292, 4.292238, 3.957471], [4.292292, 4.292238, 11.872703], [4.292292, 4.292238, 19.787935], [5.722786, 1.4e-05, 5.936424], [5.722786, 1.4e-05, 13.851656], [2.861714, 2.861514, 5.936424], [2.861714, 2.861514, 13.851656], [2.861714, 2.861514, 21.766888], [0.0, -0.0, 0.0], [0.0, -0.0, 7.915232], [0.0, -0.0, 15.830464], [2.8615, 2.8615, 7.915232], [2.8615, 2.8615, 15.830464], [0.0, -0.0, 3.957616], [0.0, -0.0, 11.872848], [0.0, -0.0, 19.78808], [2.8615, 2.8615, 3.957616], [2.8615, 2.8615, 11.872848], [2.8615, 2.8615, 19.78808], [2.861493, 5.722998, 1.978808], [2.861493, 5.722998, 9.89404], [2.861493, 5.722998, 17.809272], [7e-06, 2.861498, 1.978808], [7e-06, 2.861498, 9.89404], [7e-06, 2.861498, 17.809272], [2.861507, 2e-06, 5.936424], [2.861507, 2e-06, 13.851656], [5.722993, 2.861502, 5.936424], [5.722993, 2.861502, 13.851656], [5.722993, 2.861502, 21.766888], [1.243903, 1.615774, 23.503433], [1.243903, 1.615774, 31.59297], [1.243903, 1.615774, 39.682507], [4.105403, 1.245726, 24.075111], [4.105403, 1.245726, 32.164648], [4.105403, 1.245726, 40.254185], [4.105403, 1.245726, 0.285839], [1.617597, 4.477274, 23.503433], [1.617597, 4.477274, 31.59297], [1.617597, 4.477274, 39.682507], [4.479097, 4.107226, 24.075111], [4.479097, 4.107226, 32.164648], [4.479097, 4.107226, 40.254185], [4.479097, 4.107226, 0.285839], [0.38416, 0.076092, 25.811656], [0.38416, 0.076092, 33.901193], [0.38416, 0.076092, 41.99073], [2.47734, 2.937592, 25.811656], [2.47734, 2.937592, 33.901193], [2.47734, 2.937592, 41.99073], [1.243903, 1.615774, 28.11988], [1.243903, 1.615774, 36.209417], [1.243903, 1.615774, 44.298954], [4.105403, 1.245726, 27.548201], [4.105403, 1.245726, 35.637738], [4.105403, 1.245726, 43.727275], [1.617597, 4.477274, 28.11988], [1.617597, 4.477274, 36.209417], [1.617597, 4.477274, 44.298954], [4.479097, 4.107226, 27.548201], [4.479097, 4.107226, 35.637738], [4.479097, 4.107226, 43.727275], [5.33884, 5.646908, 21.766888], [5.33884, 5.646908, 29.856425], [5.33884, 5.646908, 37.945962], [5.33884, 5.646908, 46.035499], [3.24566, 2.785408, 29.856425], [3.24566, 2.785408, 37.945962], [3.24566, 2.785408, 46.035499], [0.0, -0.0, 23.789272], [0.0, -0.0, 31.878809], [0.0, -0.0, 39.968346], [2.8615, 2.8615, 23.789272], [2.8615, 2.8615, 31.878809], [2.8615, 2.8615, 39.968346], [2.8615, 2.8615, -0.0], [0.0, -0.0, 27.834041], [0.0, -0.0, 35.923578], [0.0, -0.0, 44.013115], [2.8615, 2.8615, 27.834041], [2.8615, 2.8615, 35.923578], [2.8615, 2.8615, 44.013115], [2.892675, 5.571609, 25.811656], [2.892675, 5.571609, 33.901193], [2.892675, 5.571609, 41.99073], [5.691825, 2.710109, 25.811656], [5.691825, 2.710109, 33.901193], [5.691825, 2.710109, 41.99073], [2.830325, 0.151391, 21.766888], [2.830325, 0.151391, 29.856425], [2.830325, 0.151391, 37.945962], [2.830325, 0.151391, 46.035499], [0.031175, 3.012891, 29.856425], [0.031175, 3.012891, 37.945962], [0.031175, 3.012891, 46.035499]]}, "structure_after_relaxing_A": {"symbols": ["O", "O", "O", "O", "O", "O", "O", "O", "O", "O", "O", "O", "O", "O", "O", "O", "O", "O", "O", "O", "O", "O", "O", "O", "O", "O", "O", "O", "O", "O", "O", "O", "O", "Ti", "Ti", "Ti", "Ti", "Ti", "Ti", "Ti", "Ti", "Ti", "Ti", "Ti", "Ba", "Ba", "Ba", "Ba", "Ba", "Ba", "Ba", "Ba", "Ba", "Ba", "Ba", "O", "O", "O", "O", "O", "O", "O", "O", "O", "O", "O", "O", "O", "O", "O", "O", "O", "O", "O", "O", "O", "O", "O", "O", "O", "O", "O", "O", "O", "O", "O", "O", "O", "O", "O", "O", "O", "O", "O", "Sn", "Sn", "Sn", "Sn", "Sn", "Sn", "Sn", "Sn", "Sn", "Sn", "Sn", "Sn", "Sn", "Sr", "Sr", "Sr", "Sr", "Sr", "Sr", "Sr", "Sr", "Sr", "Sr", "Sr", "Sr", "Sr"], "cell": [[5.723, 0.0, 0.0], [0.0, 5.723, 0.0], [0.0, 0.0, 48.057883]], "positions": [[1.404907, 1.397728, 47.874694], [1.430708, 1.430762, 7.915087], [1.362906, 1.396159, 15.833049], [4.292208, 1.430738, 7.915377], [4.227356, 1.4683, 15.846658], [1.400844, 4.327714, 47.870059], [1.430792, 4.292262, 7.915087], [1.365421, 4.328408, 15.829252], [4.292292, 4.292238, 7.915377], [4.228929, 4.257625, 15.844066], [0.055753, 5.704607, 1.972738], [0.000214, 5.722986, 9.89404], [-0.01867, 5.717495, 17.821772], [2.804523, 2.833535, 2.006808], [2.861286, 2.861486, 9.89404], [2.792994, 2.867102, 17.809367], [1.397044, 1.37332, 3.975668], [1.430708, 1.430762, 11.872992], [1.386294, 1.374708, 19.846287], [4.329702, 1.367414, 3.939755], [4.292208, 1.430738, 11.872703], [4.236392, 1.471037, 19.744118], [1.463905, 4.234439, 3.978401], [1.430792, 4.292262, 11.872992], [1.375772, 4.341003, 19.856483], [4.252915, 4.228495, 3.94338], [4.292292, 4.292238, 11.872703], [4.20724, 4.279571, 19.769309], [5.716164, -0.018816, 5.950654], [5.722786, 1.4e-05, 13.851656], [2.867638, 2.841829, 5.941628], [2.861714, 2.861514, 13.851656], [2.94616, 2.805851, 21.733115], [-0.040507, 0.024752, -0.081446], [0.0, 0.0, 7.915232], [0.137829, -0.000209, 15.836733], [2.8615, 2.8615, 7.915232], [2.996026, 2.863809, 15.840923], [0.006877, 0.143106, 3.934188], [0.0, 0.0, 11.872848], [0.128086, 0.00689, 19.800146], [2.852751, 3.003829, 3.975585], [2.8615, 2.8615, 11.872848], [3.010233, 2.868792, 19.793574], [2.853951, 5.753976, 1.975199], [2.861493, 5.722998, 9.89404], [2.910355, 5.726665, 17.810807], [-0.001704, 2.904516, 1.976664], [7e-06, 2.861498, 9.89404], [0.05557, 2.864121, 17.814081], [2.863973, 0.028598, 5.954694], [2.861507, 2e-06, 13.851656], [5.719868, 2.887931, 5.954713], [5.722993, 2.861502, 13.851656], [5.754016, 2.883683, 21.740779], [1.261261, 1.595297, 23.694438], [1.243903, 1.615774, 31.59297], [1.241265, 1.615402, 39.686619], [4.117249, 1.236841, 23.973155], [4.105403, 1.245726, 32.164648], [4.10157, 1.238853, 40.252904], [4.347589, 1.411922, 0.02499], [1.67004, 4.512389, 23.566162], [1.617597, 4.477274, 31.59297], [1.620126, 4.47674, 39.683993], [4.485281, 4.096897, 24.005696], [4.479097, 4.107226, 32.164648], [4.482466, 4.099763, 40.252003], [4.31909, 4.344495, 0.019015], [0.331554, 0.023333, 25.826515], [0.38416, 0.076092, 33.901193], [0.366647, 0.063485, 41.986284], [2.527869, 2.954634, 25.82494], [2.47734, 2.937592, 33.901193], [2.494423, 2.931637, 41.982115], [1.234442, 1.622716, 28.094293], [1.243903, 1.615774, 36.209417], [1.202364, 1.643938, 44.250316], [4.095576, 1.235939, 27.552597], [4.105403, 1.245726, 35.637738], [4.078446, 1.202574, 43.77705], [1.621753, 4.481098, 28.124294], [1.617597, 4.477274, 36.209417], [1.653024, 4.501675, 44.260929], [4.492566, 4.089728, 27.586509], [4.479097, 4.107226, 35.637738], [4.505261, 4.070516, 43.787801], [5.516466, 5.727743, 21.730191], [5.340212, 5.655269, 29.862639], [5.33884, 5.646908, 37.945962], [5.487877, 5.695561, 46.056905], [3.241747, 2.77497, 29.862469], [3.24566, 2.785408, 37.945962], [3.152755, 2.803065, 46.006901], [0.024139, -0.02053, 23.797235], [0.0, 0.0, 31.878809], [-0.002217, -0.003575, 39.965529], [2.854579, 2.852056, 23.801992], [2.8615, 2.8615, 31.878809], [2.863905, 2.858455, 39.962344], [2.862414, 2.877226, -0.046966], [-0.007687, -0.004957, 27.844294], [0.0, 0.0, 35.923578], [0.012593, -0.014619, 44.010621], [2.866873, 2.864681, 27.844332], [2.8615, 2.8615, 35.923578], [2.847219, 2.844004, 43.997009], [2.874331, 5.595671, 25.786373], [2.892675, 5.571609, 33.901193], [2.888553, 5.564853, 41.994839], [5.706518, 2.715163, 25.828169], [5.691825, 2.710109, 33.901193], [5.694236, 2.703331, 41.997699], [2.913038, 0.047259, 21.691924], [2.830411, 0.151699, 29.85644], [2.830325, 0.151391, 37.945962], [2.863502, 0.064278, 46.073611], [0.030766, 3.010765, 29.85562], [0.031175, 3.012891, 37.945962], [-0.002854, 2.933088, 46.074266]]}}, "run_times": ["r²SCAN relaxation of a strained layer in the DFT code, 4 runs (20 atoms): 24 to 36 s each on 16 vCPUs (AMD EPYC, Intel Xeon).", "r²SCAN bands and permittivity of a strained layer in the DFT code, 2 runs (20 atoms): 63 to 83 s each on 16 vCPUs (AMD EPYC).", "r²SCAN, HSE06, dielectric-dependent hybrid and spin–orbit levels of a strained layer in the DFT code, 2 runs (20 atoms): 184 to 186 s each on 16 vCPUs (AMD EPYC, Intel Xeon).", "r²SCAN relaxation of the superlattice (120 atoms): 183 s on 16 vCPUs (AMD EPYC)."]}